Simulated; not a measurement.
{"title": "A matched pair for the selective deposition of Mo: Mo(PhEt)₂, with SiMe₃(NMe₂) as the inhibitor, on TiN(100) and on Al₂O₃", "precursor": "Mo(PhEt)₂ [bis(ethylbenzene)molybdenum]", "inhibitor": "SiMe₃(NMe₂) [(dimethylamino)trimethylsilane]", "co-reactant": "H₂ [hydrogen]", "series": ["Selective deposition: each precursor, after SiMe₃(NMe₂) [(dimethylamino)trimethylsilane], on two surfaces. The first is bare TiN(100), and the second is amorphous Al₂O₃ with 7.2 OH per nm²", "Selective deposition: Mo(PhEt)₂ [bis(ethylbenzene)molybdenum], after each inhibitor, on two surfaces. The first is bare TiN(100), and the second is amorphous Al₂O₃ with 7.2 OH per nm²"], "method": "Plane-wave PAW DFT, on periodic slabs. Learned potentials quenched any glass and proposed the poses and paths, and r²SCAN+rVV10 refined the lowest, so it gives the structures, bond lengths and charges. The other functionals' energies are single points on those structures, with hybrids only where the slab has a gap. A lower pose or path may exist, and only a few sorts of first reaction were searched. On a layer those were up to three sorts at what is left of the surface, and one attack on the inhibitor.", "known_errors": "Such calculations failed our test of whether they predict a measured selectivity. A kinetic rule, which we fixed beforehand, turned their energies into a call of growth on one surface, on the other, or with no selectivity. It was right for 22 of 50 published cases (44%), where always saying “no selectivity” is right for 25. Of the 25 selective cases it got 6 and had 3 backwards, and it called 9 of the other 25 selective. Where all the functionals agreed it was right for 19 of 38. On 24 further cases it got 11, as does that same guess. This tests the slabs, the energies and that rule together, and says nothing of any one energy's accuracy. The simpler comparisons of rates that are given here weren't tested themselves, and neither they nor the methods' agreement should be read as a forecast of whether or where a film grows. Each surface is one small, ideal patch, which is taken to stay as it is. A rate is that of the most reactive site that was found, however scarce, so a face with few such sites can seem as reactive as one with many. Steps, grain boundaries, dirt, later reactions, the precursor's decomposition in the gas and the growth of nuclei are left out, so a ratio of first steps' rates isn't a film's selectivity. This method's transition states missed our check against measurements: r²SCAN+rVV10 put 18 of 19, mostly of small molecules on silicon and metals, lower against the gas than experiments do, and was off by 0.38 eV on average (76% of their mean size, or 3.7 decades in a rate at 250 °C), and rev-vdW-DF2 by 0.30 eV (59%). A second check judged r²SCAN+rVV10's mean errors by pass marks that we fixed beforehand. Its measurements are mostly of small molecules, and its desorptions mostly of weakly bound ones, near 200 K. The 55 free-energy barriers to desorption from metals were 22% off, mostly too high, which passes, but is no better than guessing one value for all (rev-vdW-DF2 was 30% off, mostly too low, and misses). Without Au and Ag r²SCAN+rVV10's error is 32%, which would miss. The 31 on bare oxides and graphite were 18% off, which passes (rev-vdW-DF2 was 29% off, and misses). The 20 prefactors of desorption were 1.5 decades off, mostly too high, which only just passes, but is no better than guessing one value for all. The 16 free-energy barriers to a first reaction on metals were 26% off, mostly too low, which misses (rev-vdW-DF2 was 26% off, mostly too low, and misses). The 14 free-energy barriers to a layer's decomposition on metals were 51% off, mostly too high, which misses, and is no better than guessing one value for all (rev-vdW-DF2 was 50% off, and misses). The worst was four times too high, in a perfect layer that left its fragments no free site, and 3 more layers gave no value. The 10 chances that a precursor reacts at a collision were 4.2 decades off, too high in 8, which misses, and is no better than guessing one value for all (rev-vdW-DF2 was 4.0 decades off, too high in 8, and misses). About half of those references are our estimates from the dose that saturates a face, whereas the calculation is for its best site. The 12 chances that H₂ or CH₄ reacts at a collision with a metal were 1.6 decades off, too high in 12, which passes (rev-vdW-DF2 was 1.0 decades off, too high in 10, and passes). The 43 full layers' densities were 27% off, which misses. On metals the outcome was right for 42 of 43 molecules that react on heating, and 18 of 27 that leave whole, which misses. Another 5 of its slowest cases hadn't ended. No rate was checked for a precursor of Mo, Ru or Hf, on a native oxide, or for any precursor on a layer. The Al₂O₃ slab isn't in its lowest form. The values here count from the slab as it was prepared, unless they say otherwise.", "definitions": "Energies are electronic ones, in eV, with no zero-point term. A binding energy, a top and a reaction energy count from the surface and the molecule apart, and are negative where they lie lower. A reaction's top is its highest saddle, or what stands in for one, and its products may lie higher still. Its barrier is that top above the whole molecule's bound state, as it's given. No barrier was searched between that state and the gas or a path's start, so the desorption barrier is taken as the binding's size. A reaction's values are those of the site where its path was followed, and its product may lie lower at another. A table of the fastest reaction's rates takes each method's own fastest at each temperature. But on a layer each reaction's way in from the gas was followed too, and gives the top where it's the harder step. A layer's loss counts from the intact layer, with any co-reactant apart. It's that of one of the better-held molecules, so a weaker one may go sooner, and the last ones later. A method that has no value for it is given r²SCAN+rVV10's in the fates. Those and the uptakes are a freshly dosed layer's, before any co-reactant. A star marks what is bound to the surface, and ·H a molecule or ligand that has taken up a hydrogen.", "rates": {"about": "Rates are by transition-state theory, from each named method's energies on r²SCAN+rVV10's structures, with a value for each temperature. The spread is the range of the methods' logarithms. rev-vdW-DF2 and optB88-vdW are close kin, so their agreement shows little. Gases are ideal, with their translation, rigid rotation, symmetry number and spin. Calculated vibrations are r²SCAN+rVV10's harmonic ones, of the whole molecule and of the surface's light atoms that it engages. A small imaginary one counts as real, and any under 50 cm⁻¹ is raised to that. Estimated vibrations come from a rule of ours, which turns a gas's rigid motions into soft vibrations and is fitted to calculated ones, so their prefactors are only typical ones. On 919 calculated states, most of them outside that fit, it misses the free energy's thermal part by 12% on average (about 13-fold in a rate at 280 °C), and by far more with bulky ligands, so it's shifted to match a like calculated state where there is one. For a bulky precursor that is bonded or reacting on an insulator's layer, that shift instead comes from fits of ours to how tightly its structure is held, made on about 4,000 calculated states. With each face left out in turn, they miss those states' thermal part by 5% on average (about threefold in a rate at 250 °C). They're less sure in the most crowded states, and at a top that is no saddle. Every site is taken to cover 0.2 nm², to match the calculated one, to ignore its neighbours and to trap each molecule that strikes it while it's empty. Desorption follows from that by detailed balance. “At once” marks a constant over kT/h, about 10¹³ s⁻¹, where this theory fails and no spread is given. A reaction's rate is how fast an unreacted site is converted for good, if that were its only reaction. A product can fall back until its by-product leaves, or until a further step uses it up, which is assumed to take a second. Only the time that a site spends unreacted is counted, so a rate can exceed that step's. A layer's group that leaves as a molecule counts as lost only once it's in the gas. An H atom that splits off an arriving molecule on a metal is assumed not to return. The rate includes the wait for a molecule, so it can't exceed the collisions, and methods that all reach that limit may still differ on the barrier. Tunnelling, other conformers and a weakly bound molecule's free gliding are left out, so the spread isn't the whole error. These are single steps on an ideal face, and not rates of growth.", "celsius": [150, 250, 350], "pressures_Pa": {"precursor": 10, "inhibitor": 100, "co-reactant": 100}}, "surfaces": {"TiN(100)": {"is": "bare TiN(100)", "work_function_eV": {"r²SCAN+rVV10": 2.79}}, "Al₂O₃": {"is": "amorphous Al₂O₃ with 7.2 OH per nm²", "note": "This is one patch of 1.1 nm² of one glass, whose sites differ from each other and from other patches'.", "slab's_band_edges_from_the_vacuum_eV": {"r²SCAN+rVV10": {"highest_filled": -6.72, "lowest_empty": -2.13}, "HSE06-D3(BJ)": {"highest_filled": -7.6, "lowest_empty": -1.92}}}}, "precursor_on_the_clean_surfaces": {"Al₂O₃": {"cell": "2.22 nm², 222 atoms before the gas, 1×1 k-points and 540 eV", "whole_molecule": {"held_by": "no bond or hydrogen bond, going by distances", "shortest_distances_Å": {"its H to the face's Al": 2.77}, "bader_charge_of_the_bound_molecule_e": 0.02, "binding_energy_eV": {"r²SCAN+rVV10": -1.14, "rev-vdW-DF2": -0.96, "optB88-vdW": -1.32, "HSE06-D3(BJ)": -1.27, "spread": "0.36 eV (32%)"}, "vibrations": "calculated", "desorption": {"log10_prefactor_per_second_at_250_C": 18.2, "log10_rate_constant_per_second": {"r²SCAN+rVV10": [6.0, 8.3, 9.9], "rev-vdW-DF2": [8.1, 10.0, 11.3], "optB88-vdW": [3.8, 6.6, 8.4], "HSE06-D3(BJ)": [4.4, 7.1, 8.8], "spread": [4.3, 3.4, 2.9]}}}, "fastest_reaction_by_r²SCAN+rVV10_at_250_C": {"equation": "O–H* + Mo(PhEt)₂ → O–Mo(PhEt)(PhEt·H)*", "doubts": ["Some of these results are doubtful; see the notes after them."], "sort": "addition of the face's O–H to its PhEt ligand and its Mo", "lengths_at_its_top_Å": {"O–H, parting": 1.27, "H–C, forming": 1.35, "Mo–O, forming": 2.02}, "bader_charge_of_the_gas's_atoms_at_its_end_e": 0.69, "barrier_eV": {"r²SCAN+rVV10": 1.41, "rev-vdW-DF2": 1.42, "optB88-vdW": 1.35, "HSE06-D3(BJ)": 1.63, "spread": "0.28 eV (20%)"}, "top_eV": {"r²SCAN+rVV10": 0.27, "rev-vdW-DF2": 0.46, "optB88-vdW": 0.03, "HSE06-D3(BJ)": 0.36, "spread": "0.43 eV (159%)"}, "vibrations": "calculated", "log10_prefactor_per_second_at_250_C": 12.0, "notes_on_the_results": {"doubts": ["By r²SCAN+rVV10 at 250 °C its product mostly falls back, so its rate rests on the assumed further step, and would be higher if that is quicker.", "Its reaction energy is that of a lower form of the product, to which no way was calculated."]}}, "log10_rate_of_the_fastest_reaction_per_site_per_second": {"r²SCAN+rVV10": [-5.7, -7.6, -8.9], "rev-vdW-DF2": [-8.6, -10.0, -11.0], "optB88-vdW": [-3.4, -5.2, -7.0], "HSE06-D3(BJ)": [-6.7, -8.0, -9.3], "spread": [5.2, 4.8, 4.0]}, "other_reactions": [{"equation": "Mo(PhEt)₂ → Mo(PhEt)* + PhEt", "doubts": ["Some of these results are doubtful; see the notes after them."], "r²SCAN+rVV10": {"top_eV": 1.06}, "notes_on_the_results": {"doubts": ["Its saddle is very loose, or another motion's."]}}]}}, "inhibitor_on_the_clean_surfaces": {"TiN(100)": {"cell": "1.16 nm², 104 atoms before the gas, 3×3 k-points and 510 eV", "whole_molecule": {"held_by": "1 bond between its N and the face's Ti", "shortest_distances_Å": {"its N to the face's Ti": 2.53}, "its_most_stretched_bond": "Si–N, by 3%", "bader_charge_of_the_bound_molecule_e": -0.07, "binding_energy_eV": {"r²SCAN+rVV10": -1.21, "rev-vdW-DF2": -0.98, "optB88-vdW": -1.16, "spread": "0.23 eV (19%)"}, "vibrations": "calculated", "desorption": {"log10_prefactor_per_second_at_250_C": 19.3, "log10_rate_constant_per_second": {"r²SCAN+rVV10": [6.1, 8.7, 10.4], "rev-vdW-DF2": [8.9, 10.9, 12.2], "optB88-vdW": [6.8, 9.2, 10.8], "spread": [2.8, 2.2, 1.8]}}}, "fastest_reaction_by_r²SCAN+rVV10_at_250_C": {"equation": "SiMe₃(NMe₂) → C₅H₁₄NSi* + H*, by C–H scission, on the face's metal atoms", "doubts": ["Some of these results are doubtful; see the notes after them."], "sort": "scission of one of its C–H bonds on the face's metal atoms", "lengths_at_its_top_Å": {"C–H, parting": 1.67}, "bader_charge_of_the_gas's_atoms_at_its_end_e": -1.1, "barrier_eV": {"r²SCAN+rVV10": 1.55, "rev-vdW-DF2": 1.55, "optB88-vdW": 1.56, "spread": "0.01 eV (1%)"}, "top_eV": {"r²SCAN+rVV10": 0.33, "rev-vdW-DF2": 0.57, "optB88-vdW": 0.41, "spread": "0.24 eV (73%)"}, "vibrations": "calculated", "log10_prefactor_per_second_at_250_C": 12.3, "notes_on_the_results": {"doubts": ["By r²SCAN+rVV10 at 250 °C its H could return within a second, so its rate holds only if that H is carried off."]}}, "log10_rate_of_the_fastest_reaction_per_site_per_second": {"r²SCAN+rVV10": [-4.5, -4.0], "rev-vdW-DF2": [-7.8, -6.7, -5.9], "optB88-vdW": [-5.9, -4.6]}, "other_reactions": [{"equation": "SiMe₃(NMe₂) → C₅H₁₄NSi* + H*, by C–H scission, with the H going to the face's N", "r²SCAN+rVV10": {"top_eV": -0.11}, "notes_on_the_results": {"doubts": ["At 250 °C its product mostly falls back."]}}, {"equation": "SiMe₃(NMe₂) → SiMe₃* + NMe₂*", "r²SCAN+rVV10": {"top_eV": 0.04}, "notes_on_the_results": {"doubts": ["At 250 °C its product mostly falls back."]}}]}, "Al₂O₃": {"cell": "1.11 nm², 111 atoms before the gas, 1×1 k-points and 540 eV", "whole_molecule": {"held_by": "1 bond between its N and the face's Al", "shortest_distances_Å": {"its N to the face's Al": 2.11}, "its_most_stretched_bond": "Si–N, by 6%", "bader_charge_of_the_bound_molecule_e": 0.01, "binding_energy_eV": {"r²SCAN+rVV10": -1.18, "rev-vdW-DF2": -1.04, "optB88-vdW": -1.27, "HSE06-D3(BJ)": -1.15, "ωB97M-V": -1.3, "spread": "0.26 eV (22%)"}, "vibrations": "calculated", "desorption": {"log10_prefactor_per_second_at_250_C": 20.1, "log10_rate_constant_per_second": {"r²SCAN+rVV10": [7.9, 10.2, 11.8], "rev-vdW-DF2": [9.6, 11.6, 12.9], "optB88-vdW": [6.8, 9.4, 11.1], "HSE06-D3(BJ)": [8.2, 10.5, 12.0], "ωB97M-V": [6.4, 9.1, 10.8], "spread": [3.2, 2.5, 2.1]}}}, "fastest_reaction_by_r²SCAN+rVV10_at_250_C": {"equation": "O–H* + SiMe₃(NMe₂) → O–SiMe₃* + HNMe₂", "doubts": ["Some of these results are doubtful; see the notes after them."], "sort": "exchange of its NMe₂ with the face's O–H", "lengths_at_its_top_Å": {"O–H, parting": 1.99, "H–N, forming": 1.04, "Si–O, forming": 2.71}, "barrier_eV": {"r²SCAN+rVV10": 0.79, "rev-vdW-DF2": 0.74, "optB88-vdW": 0.76, "HSE06-D3(BJ)": 0.78, "ωB97M-V": 0.87, "spread": "0.13 eV (16%)"}, "top_eV": {"r²SCAN+rVV10": -0.39, "rev-vdW-DF2": -0.3, "optB88-vdW": -0.51, "HSE06-D3(BJ)": -0.37, "ωB97M-V": -0.43, "spread": "0.21 eV (54%)"}, "reaction_energy_with_the_by_product_in_the_gas_eV": {"r²SCAN+rVV10": -1.04, "rev-vdW-DF2": -0.95, "optB88-vdW": -1.1, "HSE06-D3(BJ)": -1.12, "ωB97M-V": -1.07, "spread": "0.17 eV (16%)"}, "desorption_barrier_of_the_by_product_eV": {"r²SCAN+rVV10": 0.86, "rev-vdW-DF2": 0.82, "optB88-vdW": 0.94, "HSE06-D3(BJ)": 0.86, "ωB97M-V": 0.81, "spread": "0.13 eV (15%)"}, "vibrations": "calculated", "log10_prefactor_per_second_at_250_C": 13.1, "notes_on_the_results": {"doubts": ["Its saddle is very loose, or another motion's."]}}, "log10_rate_of_the_fastest_reaction_per_site_per_second": {"r²SCAN+rVV10": [1.1, 0.5, 0.1], "rev-vdW-DF2": [0.0, -0.4, -0.6], "optB88-vdW": [2.5, 1.6, 1.1], "HSE06-D3(BJ)": [0.8, 0.3, -0.1], "ωB97M-V": [1.5, 0.9, 0.4], "spread": [2.5, 2.0, 1.7]}, "other_reactions": [{"equation": "SiMe₃(NMe₂) → SiMe₃* + NMe₂*", "r²SCAN+rVV10": {"top_eV": 0.2}, "notes_on_the_results": {"doubts": ["At 250 °C its product mostly falls back."]}}]}}, "inhibitor_layers": {"TiN(100)": {"form": "a layer of SiC₅H₁₄N from SiMe₃(NMe₂), held by C–Ti and N–Ti bonds (SiMe₃(NMe₂) → SiC₅H₁₄N* + ½ H₂)", "doubts": ["Some of these results are doubtful; see the notes after them."], "molecules_in_the_cell": 4, "molecules_per_nm2": 2.2, "height_Å": 5.5, "bonds_to_the_face": {"C–Ti": {"for_each_molecule": 1.0, "mean_Å": 2.22}, "N–Ti": {"for_each_molecule": 1.0, "mean_Å": 2.41}}, "share_of_the_face_hidden_from_above": 0.92, "widest_opening_from_above_Å": 1.5, "widest_opening_with_one_missing_Å": 5.3, "energy_of_adding_the_first_eV": {"r²SCAN+rVV10": -0.99, "rev-vdW-DF2": -0.67, "optB88-vdW": -0.88, "spread": "0.32 eV (32%)"}, "notes_on_the_results": {"doubts": ["By r²SCAN+rVV10 this form wouldn't be taken up in 100 s at 100 Pa and then stay for a second, between 100 and 300 °C, so the layer may not form.", "The program warned of the cell with 1 molecule (density in vacuum).", "The program warned of the cell with 2 molecules (density in vacuum).", "The program warned of the cell with 3 molecules (density in vacuum).", "The program warned of the cell with 4 molecules (density in vacuum).", "The program warned of the cell with 5 molecules (density in vacuum).", "The program warned of the layer with a hole (density in vacuum)."]}}, "Al₂O₃": {"form": "a layer of SiC₃H₉ from SiMe₃(NMe₂), held by Si–O bonds, in place of some of the face's H (SiMe₃(NMe₂) + H* → SiC₃H₉* + C₂H₇N)", "molecules_in_the_cell": 3, "molecules_per_nm2": 2.7, "height_Å": 3.8, "bonds_to_the_face": {"Si–O": {"for_each_molecule": 1.0, "mean_Å": 1.63}}, "share_of_the_face_hidden_from_above": 0.8, "widest_opening_from_above_Å": 3.7, "widest_opening_with_one_missing_Å": 4.5, "face's_protons_left_in_the_cell": {"O–H": 5}, "energy_of_adding_the_first_eV": {"r²SCAN+rVV10": -1.11, "rev-vdW-DF2": -0.98, "optB88-vdW": -1.13, "HSE06-D3(BJ)": -1.21, "ωB97M-V": -1.12, "spread": "0.23 eV (21%)"}, "loss_by_heat": {"equation": "C₃H₉OSi* + H* → C₃H₁₀OSi", "top_eV": {"r²SCAN+rVV10": 0.56, "rev-vdW-DF2": 0.49, "optB88-vdW": 0.5, "HSE06-D3(BJ)": 0.61, "ωB97M-V": 0.6, "spread": "0.12 eV (21%)"}, "note": "In r²SCAN+rVV10 its top is crossed far faster than this, and the rate is set by the escape of what leaves.", "reaction_energy_with_the_by_product_adsorbed_eV": {"r²SCAN+rVV10": 0.43, "rev-vdW-DF2": 0.39, "optB88-vdW": 0.38, "HSE06-D3(BJ)": 0.45, "ωB97M-V": 0.38, "spread": "0.07 eV (16%)"}, "reaction_energy_with_the_by_product_in_the_gas_eV": {"r²SCAN+rVV10": 1.61, "rev-vdW-DF2": 1.56, "optB88-vdW": 1.82, "HSE06-D3(BJ)": 1.65, "ωB97M-V": 1.65, "spread": "0.26 eV (16%)"}, "vibrations": "calculated", "log10_rate_per_molecule_per_second": {"r²SCAN+rVV10": [0.8, 4.3, 6.6], "rev-vdW-DF2": [1.3, 4.7, 7.0], "optB88-vdW": [-1.7, 2.3, 5.0], "HSE06-D3(BJ)": [0.3, 3.9, 6.3], "ωB97M-V": [0.2, 3.8, 6.3], "spread": [3.0, 2.4, 2.0]}}, "loss_by_H₂": {"equation": "C₃H₉OSi* + H₂ → C₃H₁₀OSi + H*", "top_eV": {"r²SCAN+rVV10": 1.91, "rev-vdW-DF2": 1.88, "optB88-vdW": 1.98, "HSE06-D3(BJ)": 1.87, "ωB97M-V": 2.05, "spread": "0.18 eV (9%)"}, "reaction_energy_with_the_by_product_in_the_gas_eV": {"r²SCAN+rVV10": 2.01, "rev-vdW-DF2": 1.84, "optB88-vdW": 2.13, "HSE06-D3(BJ)": 1.99, "ωB97M-V": 2.03, "spread": "0.29 eV (14%)"}, "vibrations": "calculated", "log10_rate_per_molecule_per_second": {"r²SCAN+rVV10": [-19.6, -15.1, -12.1], "rev-vdW-DF2": [-19.2, -14.9, -11.9], "optB88-vdW": [-20.4, -15.8, -12.7], "HSE06-D3(BJ)": [-19.1, -14.8, -11.8], "ωB97M-V": [-21.3, -16.5, -13.3], "spread": [2.2, 1.7, 1.5]}}}}, "precursor_on_a_full_layer": {"TiN(100)": "It wasn't calculated, since this layer isn't shown to stay at any of these temperatures, by any of the methods.", "Al₂O₃": {"note": "These take the layer as given, though r²SCAN+rVV10 doesn't show it to stay at 150 or 250 or 350 °C.", "cell": "1.11 nm², with 147 atoms in the slab and its layer, 1×1 k-points and a cutoff of 540 eV", "doubts": ["Some of these results are doubtful; see the notes after them."], "not_searched": ["No attack on the inhibitor was searched, since none of the usual sorts suits it and this precursor.", "The clean face's reaction Mo(PhEt)₂ → Mo(PhEt)* + PhEt wasn't searched here."], "whole_molecule": {"held_by": "no bond or hydrogen bond, going by distances", "shortest_distances_Å": {"its H to the face's H": 2.07}, "height_of_its_Mo_above_the_undisturbed_layer's_highest_heavy_atom_Å": 2.8, "bader_charge_of_the_bound_molecule_e": 0.0, "binding_energy_eV": {"r²SCAN+rVV10": -0.84, "rev-vdW-DF2": -0.76, "optB88-vdW": -1.16, "HSE06-D3(BJ)": -0.92, "spread": "0.40 eV (48%)"}, "vibrations": "estimated", "desorption": {"log10_prefactor_per_second_at_250_C": 18.4, "log10_rate_constant_per_second": {"r²SCAN+rVV10": [9.8, 11.5, 12.6], "rev-vdW-DF2": [10.7, 12.2, "at once"], "optB88-vdW": [5.9, 8.3, 9.9], "HSE06-D3(BJ)": [8.8, 10.7, 11.9], "spread": [4.8, 3.9, null]}}}, "fastest_reaction_by_r²SCAN+rVV10_at_250_C": {"equation": "O–H* + Mo(PhEt)₂ → O–Mo(PhEt)(PhEt·H)*", "doubts": ["Some of these results are doubtful; see the notes after them."], "sort": "addition of the face's O–H to its PhEt ligand and its Mo", "lengths_at_its_top_Å": {"O–H, parting": 1.54, "H–C, forming": 1.42, "Mo–O, forming": 2.19}, "barrier_eV": {"r²SCAN+rVV10": 4.33, "rev-vdW-DF2": 4.3, "optB88-vdW": 4.24, "HSE06-D3(BJ)": 4.53, "spread": "0.29 eV (7%)"}, "top_eV": {"r²SCAN+rVV10": 3.49, "rev-vdW-DF2": 3.53, "optB88-vdW": 3.07, "HSE06-D3(BJ)": 3.61, "spread": "0.54 eV (15%)"}, "reaction_energy_eV": {"r²SCAN+rVV10": 2.36, "rev-vdW-DF2": 2.48, "optB88-vdW": 1.94, "HSE06-D3(BJ)": 2.53, "spread": "0.59 eV (25%)"}, "vibrations": "estimated", "log10_prefactor_per_second_at_250_C": 12.5, "notes_on_the_results": {"doubts": ["By r²SCAN+rVV10 at 250 °C its product mostly falls back, so its rate rests on the assumed further step, and would be higher if that is quicker.", "Other bonds changed too, or an inhibitor was pushed up, and the energies include that."]}}, "log10_rate_of_the_fastest_reaction_per_site_per_second": {"r²SCAN+rVV10": [-44.6, -39.0, -35.1], "rev-vdW-DF2": [-46.0, -40.1, -36.1], "optB88-vdW": [-39.6, -34.9, -31.7], "HSE06-D3(BJ)": [-46.7, -40.7, -36.5], "spread": [7.1, 5.8, 4.8]}, "notes_on_the_results": {"doubts": ["The bound precursor comes within 2.8 Å of its periodic image, so its energy includes that contact."]}}}, "precursor_on_a_layer_with_one_molecule_missing": {"TiN(100)": "It wasn't calculated, since this layer isn't shown to stay at any of these temperatures, by any of the methods.", "Al₂O₃": {"note": "These take the layer as given, though r²SCAN+rVV10 doesn't show it to stay at 150 or 250 or 350 °C.", "cell": "1.11 nm², with 135 atoms in the slab and its layer, 1×1 k-points and a cutoff of 540 eV", "doubts": ["Some of these results are doubtful; see the notes after them."], "not_searched": ["No attack on the inhibitor was searched, since none of the usual sorts suits it and this precursor.", "The clean face's reaction Mo(PhEt)₂ → Mo(PhEt)* + PhEt wasn't searched here."], "whole_molecule": {"held_by": "no bond or hydrogen bond, going by distances", "shortest_distances_Å": {"its H to the face's O": 2.37}, "height_of_its_Mo_above_the_undisturbed_layer's_highest_heavy_atom_Å": 1.5, "bader_charge_of_the_bound_molecule_e": 0.0, "binding_energy_eV": {"r²SCAN+rVV10": -0.95, "rev-vdW-DF2": -0.83, "optB88-vdW": -1.29, "HSE06-D3(BJ)": -1.06, "spread": "0.46 eV (48%)"}, "vibrations": "estimated", "desorption": {"log10_prefactor_per_second_at_250_C": 18.4, "log10_rate_constant_per_second": {"r²SCAN+rVV10": [8.4, 10.4, 11.6], "rev-vdW-DF2": [9.9, 11.6, 12.6], "optB88-vdW": [4.4, 7.1, 8.9], "HSE06-D3(BJ)": [7.2, 9.4, 10.8], "spread": [5.5, 4.5, 3.7]}}}, "fastest_reaction_by_r²SCAN+rVV10_at_250_C": {"equation": "O–H* + Mo(PhEt)₂ → O–Mo(PhEt)(PhEt·H)*", "doubts": ["Some of these results are doubtful; see the notes after them."], "sort": "addition of the face's O–H to its PhEt ligand and its Mo", "lengths_at_its_top_Å": {"O–H, parting": 1.28, "H–C, forming": 1.33, "Mo–O, forming": 2.09}, "barrier_eV": {"r²SCAN+rVV10": 1.72, "rev-vdW-DF2": 1.72, "optB88-vdW": 1.65, "HSE06-D3(BJ)": 1.98, "spread": "0.33 eV (19%)"}, "top_eV": {"r²SCAN+rVV10": 0.77, "rev-vdW-DF2": 0.89, "optB88-vdW": 0.36, "HSE06-D3(BJ)": 0.93, "spread": "0.57 eV (74%)"}, "reaction_energy_eV": {"r²SCAN+rVV10": 0.16, "rev-vdW-DF2": 0.31, "optB88-vdW": -0.28, "HSE06-D3(BJ)": 0.28, "spread": "0.59 eV (369%)"}, "vibrations": "estimated", "log10_prefactor_per_second_at_250_C": 11.2, "notes_on_the_results": {"doubts": ["By r²SCAN+rVV10 at 250 °C its product mostly falls back, so its rate rests on the assumed further step, and would be higher if that is quicker."]}}, "log10_rate_of_the_fastest_reaction_per_site_per_second": {"r²SCAN+rVV10": [-19.6, -19.0, -18.5], "rev-vdW-DF2": [-21.4, -20.4, -19.7], "optB88-vdW": [-14.6, -14.8, -15.0], "HSE06-D3(BJ)": [-21.0, -20.1, -19.5], "spread": [6.8, 5.6, 4.7]}, "notes_on_the_results": {"doubts": ["The bound precursor comes within 2.6 Å of its periodic image, so its energy includes that contact."]}}}, "run_times": {"about": "Measured hours of all the calculations that this pair draws on, most of which other records share. A card is a GPU.", "programs": ["dft", "dft", "PET-MAD-S 1.6.0", "dft-python", "simple-dftd3 1.7"], "r²SCAN+rVV10": {"core_hours": 1613.45}, "rev-vdW-DF2": {"core_hours": 88.35}, "optB88-vdW": {"core_hours": 101.98}, "HSE06-D3(BJ)": {"core_hours": 17.09, "card_hours": 0.21}, "ωB97M-V": {"core_hours": 13.58, "card_hours": 0.2}, "searches, and other runs": {"core_hours": 735.06, "card_hours": 0.38}}}